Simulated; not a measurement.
{"formula": "Ni2CuAuZn4", "space_group": "R-3m", "property": "Mössbauer parameters", "of": {"nucleus": "197Au"}, "method": {"name": "r²SCAN", "program": "dft", "known_error": "Those of linear gold(I) were 11 to 38% too small, and those of square-planar gold(III) up to 1.9 mm/s off, most of all where the measured one is near zero."}, "notes": ["Spin–orbit coupling is left out, which can move the gradients at and beside Au. In our tests it moved some heavy elements' by next to nothing, and Bi's in Bi₂Se₃ by over half.", "The line was fitted to shifts from −1.47 to +2.45 mm/s, so one outside that range may be further off."], "values": {"sites": {"Au": {"isomer_shift_mm_per_s": null, "quadrupole_splitting_mm_per_s": -0.06, "Vzz_1e21_V_per_m2": -0.56, "asymmetry": 0, "Vzz_axis": "along c (towards a neighbouring Zn)"}}}, "structure": {"cell": {"a": 4.158, "c": 20.537}, "sites": [["Ni", "6c", 0, 0, 0.2493], ["Cu", "3a", 0, 0, 0], ["Au", "3b", 0, 0, 0.5], ["Zn", "6c", 0, 0, 0.1191], ["Zn", "6c", 0, 0, 0.3704]], "relaxed_in": "r²SCAN", "starting_structure": "a calculated one from the Alexandria database"}, "ground_state": {"method": "r²SCAN", "program": "dft", "energy_above_hull_meV_per_atom": 44, "magnetic_order": "none"}, "notes_on_the_results": {"notes": ["The parameters are for atoms at rest. Velocities are for the γ ray of 77.3 keV. The splitting has the sign of eQVzz, for the ground level's tabulated quadrupole moment Q of +547 mb (Stone, IAEA, INDC(NDS)-0833, 2021).", "At Au the isomer shift comes out as +2.48 mm/s.", "By Löwdin's projections in the DFT code, Au's d orbitals hold 9.75 electrons, and dxy + dx²−y² − (dxz + dyz)/2 − dz² is 0.00, with z along the axis of Vzz. These counts move charge from anions to cations, so they compare only between sites with like neighbours, and to about 0.03 electron. A positive imbalance makes Vzz more positive, but uneven p orbitals, which aren't counted, often outweigh it.", "The isomer shift is against a source in Pt, from the density at the nucleus by a straight line that is fitted to the measured shifts of 12 sites. It misses those by nearly a fifth of their range, so the shift isn't given as a value."]}, "run_times": {"this_property": ["r²SCAN single point with electric field gradients (8 atoms, 4,000 k-points): 50 s on 4 vCPUs (Intel Xeon).", "r²SCAN single point with electric field gradients on a coarser k-mesh as a check (8 atoms, 2,048 k-points): 21 s on 4 vCPUs (Intel Xeon).", "r²SCAN single point (8 atoms, 864 k-points): 30 s on 4 vCPUs (AMD EPYC).", "Together these used 6.7 vCPU-minutes."]}}